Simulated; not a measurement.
{"formula": "ZrPdZnAl", "space_group": "F-43m", "property": "orbital make-up of the electronic states", "method": {"name": "r²SCAN, with Löwdin's projections of the states", "program": "our DFT code", "known_error": "In our tests on 61 crystals, our DFT code and VASP agreed within 0.05 eV on a centre and 1 point on a share nine times in ten, but another choice of orbitals often changes a share by 10 to 60% of itself, and typically moves a centre by 0.1 eV, or by 0.3 for an early metal's d and 0.7 for a metal's p."}, "notes": ["Our DFT code projects the states on free atoms' orbitals, made orthogonal by Löwdin's method, and our own script averages over energy, so counts and shares are approximate.", "A shell's centre is the mean energy of the middle 80% of its filled states, over all its element's atoms, and its marks are the means around their 10% and 90% points. Its count includes its share of the bonds, so a formally empty shell has one too.", "In our tests against measurement (in arXiv:1505.05245 and arXiv:2007.11150), r²SCAN put the d states of Zn and Cd 1.6 to 3.2 eV too high.", "Energies are from the Fermi level, and states are counted down to −12 eV, or −17 for Zr 4d, Zn 3d and Al 3p. A shell may have gaps between its marks, so its centre is a mean and needn't be a level. Weight in a distant band can pull a mark far out, and the centre too.", "Densities of states are of both spins, and are converged to about 5%, except beside narrow peaks and in dips. Those at the Fermi level are averaged over about 0.1 eV, so beside a steep edge they take in its tail.", "The rest of the states lies in shells that aren't named, such as most elements' outer s, or in no orbital, as between the atoms. Most metals' empty p shells aren't projected on, so their neighbours' counts and shares take in part of that weight."], "structure": {"cell": {"a": 6.401}, "sites": [["Zr", "4a", 0, 0, 0], ["Pd", "4c", 0.25, 0.25, 0.25], ["Zn", "4d", 0.75, 0.75, 0.75], ["Al", "4b", 0.5, 0.5, 0.5]], "relaxed_in": "r²SCAN", "starting_structure": "a calculated one from the Alexandria database"}, "values": {"filled_shells": {"Zr 4d": {"electrons_per_atom": 3.4, "centre_eV": -2.94, "lower_mark_eV": -6.5, "upper_mark_eV": -0.8}, "Pd 4d": {"electrons_per_atom": 9.2, "centre_eV": -4.18, "lower_mark_eV": -5.4, "upper_mark_eV": -2.6}, "Zn 3d": {"electrons_per_atom": 9.9, "centre_eV": -8.15, "lower_mark_eV": -8.4, "upper_mark_eV": -7.9}, "Al 3p": {"electrons_per_atom": 2.7, "centre_eV": -3.58, "lower_mark_eV": -7.0, "upper_mark_eV": -1.2}}, "states_at_the_fermi_level_per_eV_per_atom": 0.32, "mean_states_per_eV_per_atom_in_ranges_from_the_fermi_level": {"−1.5 to 0 eV": 0.32, "−0.3 to 0 eV": 0.28, "0 to 0.3 eV": 0.44, "0 to 1.5 eV": 0.73}, "shares_at_the_fermi_level_percent": {"Zr 4d": 47, "Al 3p": 17, "Pd 4d": 15, "Zn 3d": 1, "the rest": 21}, "states_at_the_fermi_level_per_eV_per_atom_of_its_element": {"Zr 4d": 0.61, "Pd 4d": 0.19, "Zn 3d": 0.008, "Al 3p": 0.22}}, "ground_state": {"method": "r²SCAN", "program": "our DFT code", "energy_above_hull_meV_per_atom": 73, "magnetic_order": "none"}, "notes_on_the_results": {"notes": ["Within 1.5 eV of the Fermi level the density of states, per eV and atom and averaged over about 0.1 eV, is highest (1.59) at +1.25 eV. It stays above half of that from +0.88 to +1.38 eV. Within 1.5 eV of the Fermi level it is lowest (0.15) at −0.80 eV."]}, "run_times": {"this_property": ["Our DFT code, r²SCAN single point with density of states (4 atoms, 10×10×10 k-mesh, 18×18×18 k-mesh for the density of states): 19 s on 4 vCPUs (AMD EPYC)."]}}